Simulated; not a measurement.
{"formula": "MoRu7", "space_group": "P-6m2", "property": "a calculation that gave no result", "of": {"calculation": "a search for hops corrected by DFT", "settings": {"ion": "Ru", "by": "interstitial", "directions": 3}}, "method": {"name": "a search for hops corrected by DFT, for the crystal as relaxed in r²SCAN", "program": "UPET 0.3.1, and the DFT code"}, "structure": {"cell": {"a": 5.436, "c": 4.293}, "sites": [["Mo", "1a", 0, 0, 0], ["Ru", "1d", "1/3", "2/3", 0.5], ["Ru", "3j", 0.497, 0.503, 0], ["Ru", "3k", 0.8311, 0.1689, 0.5]], "relaxed_in": "r²SCAN", "starting_structure": "an ordered model of a disordered alloy, made by putting other elements into a structure from the Materials Project or the Crystallography Open Database and relaxing it with the learned potential PET-OMat"}, "ground_state": {"method": "r²SCAN", "program": "dft", "energy_above_hull_meV_per_atom": 0, "magnetic_order": "none"}, "notes_on_the_results": {"notes": ["No barrier is given for interstitial Ru in all three directions, since DFT didn't settle the saddle in 10 steps from the learned potential's structure. The search ran in the learned potential PET-MAD, in a supercell of 48 atoms that repeats every 8.6 Å, with the crystal's lattice held. The interstitial is neutral, since the crystal is a metal. As the potential relaxes it in this supercell, without DFT, the interstitial can rest in several forms. Form A is a pair of Ru atoms 2.18 Å apart that share one Ru2 site. Form B, which is 0.03 eV higher, is at (0.54, 0.08, 0.35), with 4 Ru at 2.20 to 2.34 Å, 4 more Ru at 2.77 to 2.80 Å and 2 Mo at 3.13 Å. Form C, which is 0.16 eV higher, is at (0.00, 0.00, 0.25), with 1 Mo at 2.21 Å and 3 Ru at 2.30 Å (1 atom of Mo has moved 1.1 Å). Form D, which is 0.20 eV higher, is a pair of Ru atoms 2.19 Å apart that share one Ru2 site. In r²SCAN, form B is the lowest, and form A is 0.14 eV higher and form C is 0.23 eV higher. Energies are counted from the interstitial's lowest form, and the potential's values, in the same supercell, are in brackets. Those, and the lengths of the hops, come from structures that the potential relaxed and DFT didn't. The interstitial's hops calculated in r²SCAN are one from form B to form C, in which 2 atoms move together, by 1.91 and 1.55 Å, with its saddle at 0.31 eV (0.32); one from form B to form B, in which 2 atoms move together, by 1.56 and 1.55 Å, at 0.78 eV (0.26). DFT's steps broke off before they had settled the saddle at 0.78 eV, so that energy is only the last step's, and is no result. The potential's own energies, on structures that it relaxed and DFT didn't, give 0.32 eV in this supercell. DFT has no energy for the saddle that limits the path, and each figure that it has comes from a run that broke down, so it is no result. In the supercell the potential has 0.26 eV for the saddle that limits its own easiest path, and on the same structures, with no atom moved, a second potential, PET-OMat, has 0.08 eV."]}, "run_times": {"this_calculation": ["The learned potential PET-MAD, relaxations and nudged elastic bands for an interstitial's hops (49 atoms, at least 16 paths, minima and saddles relaxed again with 289 atoms): 34 min on 16 vCPUs (AMD EPYC).", "The learned potential PET-MAD, finite-difference Hessian to precondition DFT's steps, 5 runs (49 atoms): 33 to 40 s each on 4 vCPUs (AMD EPYC), summing to 3.0 min.", "r²SCAN single point, 23 runs (49 atoms, 5×5×5 k-mesh): 52 s to 3.1 min each on 16 vCPUs, summing to 49 min.", "Together these used 22 vCPU-hours."]}}